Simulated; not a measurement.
{"formula": "Ca2VO3(AsO4)", "space_group": "Cm", "property": "Seebeck coefficient against doping and temperature", "of": {"carriers": "holes"}, "method": {"name": "Boltzmann equation at a constant relaxation time, on r²SCAN's bands with spin–orbit coupling", "program": "The DFT code and BoltzTraP2 26.3.1", "known_error": "In our only tests with gaps over 1 eV in r²SCAN, on three oxides and TiCoSb, whose gaps reach 2.2 eV, it fell short of all 14 measured coefficients, typically by a third."}, "notes": ["BoltzTraP2 interpolated the bands from 84 k-points that symmetry leaves distinct, and misses further points near the edges by about 2 meV.", "Each mass is that of one parabolic band with as many holes and the same conductivity or Seebeck coefficient.", "The values without an axis are for grains of all orientations side by side. In so low a symmetry the axes are the conductivity's principal ones, which are found anew at each doping and temperature.", "While one sign of carrier conducts, the coefficient depends on how the relaxation time changes with energy, and not on its length. The second set of values has scattering in proportion to the density of states, which in doped crystals missed measurements by more, nearly always falling short, and sometimes had the wrong sign.", "Doping only moves the Fermi level in the static crystal's bands, which is crude at 10²¹ per cm³. Phonon drag and polarons are left out, and whether the crystal can be so doped or so heated isn't calculated.", "The remaining notes are on the crystal's structure and ground state.", "In our tests on thirteen oxides of pentavalent V, the gap in r²SCAN was from 13% narrower than the measured one to 30% wider, and more often wider."], "caution": "Some of these results are doubtful; see the notes after them.", "values": {"net_doping_per_cm3": [1e+18, 1e+19, 1e+20, 1e+21], "seebeck_coefficient_microvolt_per_K": {"300 K": [673, 475, 283, 131], "600 K": [800, 601, 404, 217], "900 K": [857, 658, 460, 266]}, "seebeck_coefficient_with_scattering_by_density_of_states_microvolt_per_K": {"300 K": [594, 396, 202, 28], "600 K": [708, 510, 312, 122], "900 K": [777, 578, 380, 187]}, "seebeck_coefficient_by_axis_microvolt_per_K": {"best conducting": {"300 K": [656, 458, 264, 123], "600 K": [797, 599, 402, 215], "900 K": [855, 656, 458, 264]}, "second": {"300 K": [675, 477, 284, 106], "600 K": [774, 576, 379, 192], "900 K": [834, 636, 438, 243]}, "third": {"300 K": [730, 533, 345, 204], "600 K": [849, 650, 453, 259], "900 K": [890, 692, 493, 296]}}, "conductivity_over_relaxation_time_1e18_per_ohm_m_s": {"300 K": [0.0074, 0.074, 0.71, 5.3], "600 K": [0.0036, 0.036, 0.36, 3.1], "900 K": [0.0023, 0.023, 0.23, 2.1]}, "conductivity_over_relaxation_time_by_axis_1e18_per_ohm_m_s": {"best conducting": {"300 K": [0.01, 0.1, 0.97, 6.6], "600 K": [0.0044, 0.044, 0.43, 3.8], "900 K": [0.0028, 0.028, 0.28, 2.6]}, "second": {"300 K": [0.0091, 0.091, 0.88, 6.4], "600 K": [0.0042, 0.042, 0.41, 3.4], "900 K": [0.0024, 0.024, 0.23, 2.1]}, "third": {"300 K": [0.0029, 0.029, 0.29, 2.9], "600 K": [0.0023, 0.023, 0.23, 2.2], "900 K": [0.0018, 0.018, 0.18, 1.7]}}, "fermi_level_below_the_valence_band_top_eV": {"300 K": [-0.14, -0.08, -0.02, 0.06], "600 K": [-0.36, -0.25, -0.13, 0.0], "900 K": [-0.62, -0.44, -0.26, -0.08]}, "conductivity_mass_in_electron_masses": {"300 K": [3.8, 3.8, 4.0, 5.3], "600 K": [7.8, 7.8, 7.9, 9.0], "900 K": [12, 12, 12, 13]}, "seebeck_mass_in_electron_masses": {"300 K": [4.0, 4.0, 4.1, 5.0], "600 K": [5.3, 5.4, 5.4, 5.6], "900 K": [5.5, 5.6, 5.6, 5.5]}, "highest_power_factor_over_relaxation_time_1e10_W_per_m_K2_s": {"300 K": 9.0, "600 K": 15, "900 K": 15}, "doping_at_that_power_factor_per_cm3": {"300 K": 9e+20, "600 K": 1e+21, "900 K": 1e+21}, "seebeck_coefficient_at_that_power_factor_microvolt_per_K": {"300 K": 136, "600 K": 217, "900 K": 266}, "gap_of_these_bands_eV": 3.97}, "structure": {"cell": {"a": 7.16, "b": 9.282, "c": 4.926, "beta": 101.98}, "sites": [["Ca", "4b", 0, 0.1941, 0], ["V", "2a", 0.281, 0, 0.5876], ["As", "2a", 0.731, 0, 0.408], ["O", "2a", 0.1169, 0, 0.2874], ["O", "2a", 0.5083, 0, 0.4936], ["O", "2a", 0.8846, 0, 0.713], ["O", "4b", 0.2392, 0.3496, 0.2229], ["O", "4b", 0.2633, 0.1491, 0.777]], "relaxed_in": "r²SCAN", "starting_structure": "a calculated one from the Open Quantum Materials Database"}, "ground_state": {"method": "r²SCAN", "program": "dft", "energy_above_hull_meV_per_atom": 0, "magnetic_order": "none"}, "notes_on_the_results": {"notes": ["The bands have a gap of 3.97 eV, against a gap of 3.97 eV without spin–orbit coupling.", "Within 0.3 eV of their top, the valence bands have maxima at the zone-boundary point k = (0, 0, 0.5) (one valley), at Γ (one valley, 0.09 eV lower), at a point near k = (0.14, 0, 0.29) (2 valleys, 0.14 eV lower), at the zone-boundary point k = (0, 1, 0.5) (one valley, in one spin–orbit branch, 0.17 eV lower) and further off at other points. Here k is in the reciprocal axes of the conventional cell. Valleys with a barrier of under 15 meV between them count as one. Where the coupling parts the spins, a valley that is named for a point may lie beside it.", "The highest power factor is sought among the dopings of 10¹⁷ to 10²¹ per cm³ that give the coefficient the carriers' own sign, and leave the Fermi level within 0.5 eV of the gap. At 600 and 900 K it is still rising at one of those limits."]}, "run_times": {"this_property": ["r²SCAN+SOC single point with band energies, 2 runs (11 atoms, 60 k-points): 13 s (bands at 40 k-points) and 25 s (bands at 84 k-points) on 16 vCPUs (AMD EPYC).", "BoltzTraP2, band interpolation and Boltzmann transport (11 atoms, 20 bands, 84 irreducible k-points): 9 s on 4 vCPUs (AMD EPYC).", "BoltzTraP2, band interpolation and search for valleys (11 atoms, 20 bands, 84 irreducible k-points): 3 s on 4 vCPUs (AMD EPYC).", "Together these used 11 vCPU-minutes."]}}